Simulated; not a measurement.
{"formula": "UTiF6", "space_group": "Immm", "property": "electric field gradients and quadrupole couplings", "method": {"name": "r²SCAN+U (U = 1 eV on uranium and 1.4 eV on Ti)", "program": "dft", "known_error": "In our tests on 74 crystals, none a known magnet or with a U, 83 quadrupole couplings lay typically 10% from the measured ones, but small ones can be far off, and in four salts with nearly degenerate d orbitals Fe's Mössbauer splittings were mostly 1.6 to 3 times too large."}, "notes": ["The gradients are for atoms at rest. Vzz is the tensor's principal value of largest size. A coupling is the size of eQVzz/h, for the isotope's tabulated quadrupole moment Q (Stone, IAEA, INDC(NDS)-0833, 2021). A site's number counts its element's sites in the structure's order.", "Spin–orbit coupling is left out, which can move the gradients at and beside U. In our tests it moved some heavy elements' by next to nothing, and Bi's in Bi₂Se₃ by over half.", "The gradients are those of the magnetic state, whose order, uneven filling of the orbitals or slight distortion can give a site a gradient or an asymmetry that the structure's symmetry forbids. Where it makes a site's atoms differ, the largest is given. An NQR line leaves out the hyperfine field of that order, which would split it.", "The remaining notes are on the crystal's structure and ground state.", "The ground state's moments on uranium are the spins alone, without the orbital moments that spin–orbit coupling brings. The real moments on uranium, and their order, may be quite different, or they may vanish.", "In our tests on five chlorides and bromides, the gap in r²SCAN with a U was up to 1.5 eV too narrow. We have tested no fluoride, whose gap may be several eV too narrow.", "With spin–orbit coupling a gap in r²SCAN+U is usually too narrow, so it needn't be nearer the real one than the gap without.", "r²SCAN+U can choose the wrong magnetic order, or give one to a crystal that really has none."], "caution": "The crystal's structure or ground state is in some doubt; see the notes after the results.", "structure": {"cell": {"a": 6.01, "b": 6.154, "c": 8.629}, "sites": [["U", "2a", 0, 0, 0], ["Ti", "2c", 0.5, 0.5, 0], ["F", "4i", 0, 0, 0.2675], ["F", "8n", 0.2735, 0.2681, 0]], "relaxed_in": "r²SCAN+U (U = 1 eV on uranium and 1.4 eV on Ti)", "starting_structure": "a calculated one from the Alexandria database"}, "values": {"sites": {"U": {"Vzz_1e21_V_per_m2": null}, "Ti": {"Vzz_1e21_V_per_m2": 8.87, "asymmetry": 0.14, "Vzz_axis": "along b", "isotope": "49Ti", "quadrupole_coupling_size_MHz": 53.0, "highest_NQR_line_MHz": 11.3}, "F1": {"Vzz_1e21_V_per_m2": 6.17, "asymmetry": 0.32}, "F2": {"Vzz_1e21_V_per_m2": 6.06, "asymmetry": 0.19}}}, "ground_state": {"method": "r²SCAN+U", "program": "dft", "energy_above_hull_meV_per_atom": 92, "magnetic_order": "ferromagnetic"}, "notes_on_the_results": {"notes": ["In 10²¹ V/m², Vzz comes out as −4.74 (asymmetry 0.26) at U. That isn't given as a value, since the f shell may be partly filled, and this calculation can't be relied on for which of its orbitals are filled.", "The remaining notes are on the crystal's structure and ground state.", "The crystal's relaxation began in space group Fm-3m with 8 atoms in the primitive cell, and didn't keep that symmetry.", "The electrons with a U may settle in several states, and this is the lowest that a search found in this cell. An order of f orbitals can distort a crystal far more here than it really does."]}, "run_times": {"this_property": ["r²SCAN+U single point with electric field gradients (8 atoms, 288 k-points, spin-polarised): 66 s on 4 vCPUs (Intel Xeon)."]}}